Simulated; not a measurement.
{"formula": "La2GaN3", "space_group": "C2/c", "property": "Seebeck coefficient against doping and temperature", "of": {"carriers": "holes"}, "method": {"name": "Boltzmann equation at a constant relaxation time, on HSE06's bands with spin–orbit coupling, as our own script fitted them to its levels and r²SCAN's", "program": "The DFT code and BoltzTraP2 26.3.1", "known_error": "In our only tests with gaps over 1 eV in r²SCAN, on three oxides and TiCoSb, whose gaps reach 2.2 eV, it fell short of all 14 measured coefficients, typically by a third. Our checks add no k-points between the lines that a note describes, so a value can occasionally be off by several times what they show, above all where many bands cross near an edge, as in a supercell."}, "notes": ["Each mass is that of one parabolic band with as many holes and the same conductivity or Seebeck coefficient.", "The values without an axis are for grains of all orientations side by side. In so low a symmetry the axes are the conductivity's principal ones, which are found anew at each doping and temperature.", "While one sign of carrier conducts, the coefficient depends on how the relaxation time changes with energy, and not on its length. The second set of values has scattering in proportion to the density of states, which in doped crystals missed measurements by more, nearly always falling short, and sometimes had the wrong sign.", "Doping only moves the Fermi level in the static crystal's bands, which is crude at 10²¹ per cm³. Phonon drag and polarons are left out, and whether the crystal can be so doped or so heated isn't calculated.", "The remaining notes are on the crystal's structure and ground state.", "The gap in r²SCAN is typically 20 to 30% too narrow, by our tests."], "structure": {"cell": {"a": 5.714, "b": 10.932, "c": 11.993, "beta": 93.48}, "sites": [["La", "8f", 0.2391, 0.1053, 0.4252], ["La", "8f", 0.2395, 0.2068, 0.8491], ["Ga", "8f", 0.2308, 0.4985, 0.3372], ["N", "4e", 0, 0.5982, 0.25], ["N", "4e", 0, 0.9926, 0.25], ["N", "8f", 0.1741, 0.3229, 0.3703], ["N", "8f", 0.2176, 0.1005, 0.0286]], "relaxed_in": "r²SCAN", "starting_structure": "a calculated one from the Materials Project"}, "values": {"net_doping_per_cm3": [1e+18, 1e+19, 1e+20, 1e+21], "seebeck_coefficient_microvolt_per_K": {"300 K": [547, 352, 184, 79], "600 K": [684, 486, 295, 134], "900 K": [750, 552, 356, 173]}, "seebeck_coefficient_with_scattering_by_density_of_states_microvolt_per_K": {"300 K": [455, 259, 87, 17], "600 K": [575, 377, 188, 47], "900 K": [650, 452, 257, 86]}, "seebeck_coefficient_by_axis_microvolt_per_K": {"best conducting": {"300 K": [538, 343, 174, 65], "600 K": [667, 469, 278, 118], "900 K": [732, 534, 339, 159]}, "second": {"300 K": [530, 334, 237, 108], "600 K": [735, 537, 342, 159], "900 K": [783, 585, 387, 191]}, "third": {"300 K": [607, 412, 162, 65], "600 K": [665, 468, 278, 133], "900 K": [747, 549, 354, 181]}}, "conductivity_over_relaxation_time_1e18_per_ohm_m_s": {"300 K": [0.03, 0.3, 2.7, 18], "600 K": [0.021, 0.21, 2.0, 15], "900 K": [0.015, 0.15, 1.4, 12]}, "conductivity_over_relaxation_time_by_axis_1e18_per_ohm_m_s": {"best conducting": {"300 K": [0.06, 0.6, 5.2, 31], "600 K": [0.037, 0.37, 3.5, 25], "900 K": [0.025, 0.25, 2.4, 19]}, "second": {"300 K": [0.016, 0.15, 1.5, 18], "600 K": [0.015, 0.15, 1.5, 15], "900 K": [0.013, 0.13, 1.3, 12]}, "third": {"300 K": [0.014, 0.14, 1.3, 6.7], "600 K": [0.0091, 0.091, 0.85, 5.9], "900 K": [0.0062, 0.062, 0.6, 4.9]}}, "fermi_level_below_the_valence_band_top_eV": {"300 K": [-0.09, -0.03, 0.04, 0.16], "600 K": [-0.27, -0.15, -0.03, 0.13], "900 K": [-0.48, -0.3, -0.12, 0.08]}, "conductivity_mass_in_electron_masses": {"300 K": [0.94, 0.95, 1.1, 1.5], "600 K": [1.4, 1.4, 1.4, 1.8], "900 K": [1.9, 1.9, 1.9, 2.3]}, "seebeck_mass_in_electron_masses": {"300 K": [1.5, 1.5, 1.8, 2.7], "600 K": [2.2, 2.2, 2.3, 2.6], "900 K": [2.4, 2.4, 2.5, 2.5]}, "highest_power_factor_over_relaxation_time_1e10_W_per_m_K2_s": {"300 K": 12, "600 K": 28, "900 K": 36}, "doping_at_that_power_factor_per_cm3": {"300 K": 7e+20, "600 K": 7e+20, "900 K": 1e+21}, "seebeck_coefficient_at_that_power_factor_microvolt_per_K": {"300 K": 92, "600 K": 153, "900 K": 176}, "with_a_coefficient_of_at_least_100_microvolt_per_K": {"highest_power_factor_over_relaxation_time_1e10_W_per_m_K2_s": {"300 K": 12}, "doping_at_that_power_factor_per_cm3": {"300 K": 6e+20}, "seebeck_coefficient_at_that_power_factor_microvolt_per_K": {"300 K": 100}}, "gap_of_these_bands_eV": 2.62}, "ground_state": {"method": "r²SCAN", "program": "dft", "energy_above_hull_meV_per_atom": 0, "magnetic_order": "none"}, "notes_on_the_results": {"notes": ["The bands are r²SCAN's, corrected by a fit to HSE06's own levels at 48 k-points. Near the edges the fit misses a point that is left out of it by about 7 meV, on average.", "The bands have a gap of 2.62 eV, against a gap of 2.08 eV in r²SCAN with spin–orbit coupling. HSE06 places f bands only roughly, so these results would be unreliable if the narrow f bands of La lay near a band edge, which this calculation doesn't tell.", "Within 0.3 eV of their top, the valence bands have maxima at Γ (one valley), at Γ (one valley, 0.15 eV lower), at Γ (one valley, 0.26 eV lower) and at a point near k = (0.06, 0.25, −0.36) (4 valleys, 0.28 eV lower). Here k is in the reciprocal axes of the conventional cell. Valleys with a barrier of under 15 meV between them count as one. Where two bands cross, the interpolation can make the crossing look like a valley.", "The sums count the calculated bands' states within 1.2 eV of the band edges, with BoltzTraP2's limit on the Fermi function's argument (fd._FD_XMAX) set to 60. For the second set, our script finds the mean squared velocity at each energy in bins of 0.005 meV, on up to eight randomly shifted k-meshes.", "BoltzTraP2 interpolated the bands from 1,189 k-points that symmetry leaves distinct, and misses further points near the edges by about 1 meV. The crystal's lattice planes lie up to 12.0 Å apart, so each k-point near a band edge was put on a line of 16 across the zone, at right angles to those planes. As a check, the sums were repeated with lines of half as many, and with a Fourier series that is smoother from one line to the next, each time with other random shifts. That changes the given tables of Seebeck coefficients and conductivities by 2% or less, with a coefficient's size taken as at least 86 μV/K and at most 500.", "The highest power factor is sought among the dopings of 10¹⁷ to 10²¹ per cm³ that give the coefficient the carriers' own sign, and leave the Fermi level within 0.5 eV of the gap. At 300 K its coefficient is under 100 μV/K in size, so the carriers' own conduction of heat would leave a poor thermoelectric."]}, "run_times": {"this_property": ["r²SCAN+SOC single point with band energies, 7 runs (24 atoms, 30 k-points): from 21 s (bands at 6 k-points) to 65 s (bands at 49 k-points) on 16 vCPUs (AMD EPYC), summing to 5.8 min.", "Gaussian-process model of a hybrid's correction to the bands, 4 runs: 2 to 3 s each on 4 vCPUs (AMD EPYC), summing to 10 s.", "HSE06+SOC single point with band energies, 6 runs (24 atoms, 12 k-points, light settings): from 67 s to 89 s (both of those: bands at 6 k-points) on 32 vCPUs (AMD EPYC), summing to 7.6 min.", "r²SCAN+SOC single point with band energies, 14 runs (24 atoms, 30 k-points): from 99 s to 7.3 min (both of those: bands at 72 k-points) on 16 vCPUs (Intel Xeon), summing to 56 min.", "BoltzTraP2, band interpolation and Boltzmann transport, 3 runs (24 atoms, 19 bands): from 29 s (601 irreducible k-points) to 47 s (1,189 irreducible k-points) on 4 vCPUs (AMD EPYC), summing to 1.9 min.", "BoltzTraP2, band interpolation and search for valleys (24 atoms, 19 bands, 196 irreducible k-points): 3 s on 4 vCPUs (AMD EPYC).", "Together these used 21 vCPU-hours."]}}